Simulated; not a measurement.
{"material": "amorphous Sb₅₅Ge₁₃Te₃₂", "family": "selector and phase-change alloys", "design": {"base": "Sb", "second": "Te", "second_percent": 32, "third": "Ge", "third_percent": 13, "fourth": null, "fourth_percent": 0}, "nominal_atomic_percent": {"Ge": 13.0, "Sb": 55.0, "Te": 32.0}, "method": "One cell of this glass, which learned potentials quenched from the melt and DFT then relaxed. One cell's values scatter about the glass's. The melts were cooled under a load, which was chosen to bring six trial glasses near their measured densities. So fast a quench leaves more disorder than a real glass has, and the composition may really crystallise or unmix. VASP then calculated the cells in r²SCAN+rVV10 at one k-point, without spin. A cell counts as relaxed if no force is over 0.15 eV/Å. A learned potential proposes how the ions follow a strain or a field, and directions in which it slides are pinned. That can leave one cell's modulus a fifth too high. The moduli are Voigt's averages, an upper bound. Neighbours are counted within 0.4 Å of the sum of their covalent radii but not across four-membered rings, and their means are over the atoms. The mean bond length averages each kind of bond's median. The formation energy is from the elements' crystals and molecules, whose runs had their own cutoff and k-meshes, with no correction. The electrons' responses are plain r²SCAN's. The spectrum is of independent electrons on a finer mesh, with the empty bands raised by HSE06's shift. Tauc's line is fitted where α is 100,000 to 400,000 per cm. The index is at 1550 nm, from that spectrum alone. The index leaves out the defects' absorption, below the Tauc gap or under 0.25 eV in r²SCAN. A nearly gapless cell's index can be a fifth from the others'.", "check_against_measurements": {"summary": "Against measurements on chalcogenide films and glasses, this method's mean error, and its root-mean-square error in a change, were: density 3% low and 4% (32 cases, and 1 with no value); Young's modulus 14% low and 20% (32 cases); index 7% high and 11% (18 cases); dielectric constant κ 4% high and 24% (8 cases, and 2 with no value); Tauc gap 22% low and 29% (27 cases). Over amorphous materials of all sorts, they were 1% high and 2% for 50 bond lengths, and 1% high and 13% for 53 coordination numbers. Between like materials the Tauc gap did no better than predicting no change. There were too few cases to judge dielectric constant κ. No formation energy or thermal conductivity was compared.", "properties": {"density": {"bar": "met", "least_change_taken_as_resolved": "10%"}, "Young's modulus": {"bar": "missed, with an error in a change of 20%, against a bar of 13% and 44% for predicting no change", "least_change_taken_as_resolved": "22%"}, "refractive index": {"bar": "missed, with an error in a change of 11%, against a bar of 3.5% and 22% for predicting no change", "least_change_taken_as_resolved": "13%"}, "mean bond length": {"bar": "missed, with an error in a change of 2.7% among films, against a bar of 2% and 22% for predicting no change", "least_change_taken_as_resolved": "4%"}, "mean coordination number": {"bar": "missed, with an error in a change of 13% (15% among films), against a bar of 10% and 69% for predicting no change", "least_change_taken_as_resolved": "17%"}}, "failed": {"Tauc gap, between like materials": "an error in a change of 29%, against a bar of 9% and 24% for predicting no change"}}, "atoms_in_the_cell": {"Ge": 13, "Sb": 54, "Te": 31}, "density_g_per_cm3": 5.893, "youngs_modulus_gpa": 24.38, "mean_coordination": 2.898, "mean_bond_length_angstrom": 2.831, "formation_energy_ev_per_atom": 0.089, "refractive_index": 5.843, "tauc_gap_ev": 0.29, "bulk_modulus_gpa": 19.837, "shear_modulus_gpa": 9.412, "hse06_gap_between_levels_at_gamma_ev": 0.636, "failures": ["It gave no response to a field. The electrons didn't reach self-consistency."], "structure_from_the_learned_potential": {"cubic_cell_side_angstrom": 14.592, "positions_angstrom": {"Ge": [[12.575, 2.478, 6.503], [3.354, 1.956, 1.374], [11.222, 11.153, 12.722], [10.207, 8.532, 7.86], [10.195, 14.484, 8.042], [13.352, 7.279, 6.519], [2.33, 7.733, 2.68], [9.013, 10.604, 1.337], [0.769, 5.226, 11.477], [7.639, 1.466, 11.202], [6.498, 1.011, 9.087], [7.331, 12.931, 3.339], [7.01, 3.815, 11.502]], "Sb": [[0.118, 5.492, 5.109], [7.525, 2.246, 0.736], [9.811, 4.874, 13.932], [5.25, 7.907, 5.787], [4.256, 0.527, 12.401], [10.24, 1.911, 10.964], [13.336, 3.536, 11.983], [11.253, 13.305, 5.949], [5.119, 8.121, 0.189], [2.021, 13.514, 13.258], [5.788, 4.847, 9.373], [10.881, 7.729, 3.554], [7.147, 10.639, 14.04], [9.889, 1.015, 4.597], [14.502, 4.306, 0.998], [12.531, 11.915, 2.57], [11.218, 13.839, 10.419], [13.698, 0.067, 6.834], [13.687, 0.591, 9.766], [2.236, 10.137, 1.423], [9.14, 5.349, 11.163], [13.948, 11.065, 11.191], [3.379, 3.06, 13.432], [3.05, 4.183, 10.244], [11.639, 5.978, 8.0], [6.769, 6.065, 3.242], [4.153, 5.896, 1.807], [12.545, 3.814, 4.184], [1.067, 13.219, 10.513], [4.297, 13.57, 6.391], [11.963, 9.363, 5.65], [5.627, 12.44, 1.231], [6.334, 2.973, 7.241], [2.238, 1.803, 8.761], [10.351, 5.401, 5.291], [2.157, 11.922, 4.663], [14.358, 12.087, 0.387], [2.965, 10.185, 9.167], [3.511, 10.997, 13.355], [4.47, 7.723, 8.577], [6.978, 9.248, 9.344], [8.205, 11.247, 5.241], [8.243, 9.021, 3.392], [1.803, 12.389, 7.464], [9.97, 2.429, 7.148], [4.192, 14.378, 9.554], [5.983, 4.364, 13.887], [1.6, 9.337, 11.866], [0.483, 8.276, 8.289], [1.223, 0.047, 4.261], [9.398, 10.801, 9.126], [6.901, 0.021, 13.345], [7.038, 0.45, 4.942], [7.754, 7.867, 11.819]], "Te": [[8.706, 12.232, 12.306], [5.723, 10.906, 6.549], [2.466, 8.427, 5.225], [4.873, 7.004, 12.049], [7.734, 13.639, 7.872], [10.563, 8.734, 10.657], [5.205, 11.315, 10.566], [9.464, 13.232, 1.879], [13.801, 7.205, 10.602], [8.058, 7.05, 7.426], [13.292, 0.053, 3.041], [1.792, 3.332, 2.928], [13.366, 10.74, 8.45], [2.362, 5.856, 7.966], [13.81, 4.009, 8.185], [7.796, 7.18, 0.514], [14.408, 6.887, 2.628], [14.478, 9.271, 14.34], [4.901, 5.108, 5.263], [3.651, 2.103, 6.367], [14.305, 10.335, 4.061], [8.694, 3.971, 3.109], [11.1, 9.502, 0.304], [12.212, 13.448, 13.788], [5.537, 2.227, 2.828], [2.668, 14.06, 1.821], [1.668, 5.932, 13.924], [0.119, 1.914, 13.776], [4.978, 10.114, 2.682], [12.457, 5.805, 13.571], [10.449, 2.056, 13.762]]}}, "structure_relaxed_by_dft": {"cubic_cell_side_angstrom": 14.787, "positions_angstrom": {"Ge": [[12.781, 2.533, 6.692], [3.253, 1.892, 1.275], [11.262, 11.603, 13.015], [10.286, 8.231, 8.329], [10.324, 14.752, 8.291], [13.518, 7.362, 6.574], [2.404, 7.815, 2.596], [9.17, 10.916, 1.576], [0.813, 5.304, 11.567], [7.741, 1.522, 11.346], [6.519, 1.119, 9.232], [7.756, 13.06, 3.794], [7.111, 3.907, 11.662]], "Sb": [[0.074, 5.595, 5.07], [7.511, 2.234, 0.856], [10.007, 5.095, 14.15], [5.246, 8.041, 5.659], [4.29, 0.245, 12.597], [10.352, 1.994, 11.195], [13.519, 3.638, 12.001], [11.447, 13.587, 6.175], [5.1, 8.196, 14.701], [1.862, 13.527, 13.183], [5.927, 5.098, 9.51], [10.918, 7.545, 3.572], [7.018, 11.088, 0.035], [10.176, 1.127, 4.903], [14.738, 4.357, 0.863], [12.749, 11.99, 2.69], [11.314, 14.111, 10.712], [13.875, 0.11, 7.01], [13.822, 0.533, 9.932], [2.355, 10.328, 1.39], [9.228, 5.51, 11.397], [13.925, 11.091, 11.366], [3.47, 2.923, 13.512], [3.001, 4.39, 10.192], [11.869, 5.925, 8.027], [6.802, 6.201, 3.045], [4.218, 5.935, 1.555], [12.643, 3.869, 4.31], [0.891, 13.124, 10.462], [4.652, 13.354, 5.485], [11.899, 9.252, 5.646], [5.755, 12.93, 1.975], [6.388, 3.107, 7.351], [2.222, 1.887, 8.897], [10.405, 5.362, 5.493], [2.259, 11.915, 4.693], [14.557, 12.123, 0.425], [3.127, 10.474, 9.179], [3.446, 11.058, 13.499], [4.574, 7.906, 8.487], [7.091, 9.492, 9.378], [8.633, 11.19, 5.529], [8.426, 9.114, 3.517], [2.545, 12.807, 7.416], [10.168, 2.512, 7.454], [4.216, 14.674, 9.78], [6.014, 4.256, 14.094], [1.476, 9.422, 12.098], [0.453, 8.538, 8.271], [1.408, 14.73, 4.234], [9.656, 10.765, 9.142], [7.046, 0.013, 13.485], [7.401, 0.448, 5.36], [7.782, 8.047, 11.931]], "Te": [[8.56, 12.462, 12.67], [6.013, 11.069, 6.631], [2.477, 8.504, 5.165], [4.964, 7.121, 12.018], [7.827, 13.892, 7.995], [10.722, 8.823, 10.973], [5.415, 11.543, 10.572], [9.694, 13.529, 2.102], [14.061, 7.279, 10.584], [8.049, 6.741, 7.881], [13.522, 14.724, 3.334], [1.803, 3.404, 2.821], [13.422, 10.886, 8.587], [2.413, 6.051, 7.948], [14.199, 4.055, 8.248], [7.84, 7.537, 0.332], [14.625, 7.033, 2.585], [14.565, 9.307, 14.431], [5.128, 5.22, 5.244], [3.74, 2.269, 6.585], [14.235, 10.45, 4.51], [8.619, 4.032, 2.895], [11.138, 9.823, 0.301], [12.401, 13.751, 14.147], [5.423, 1.865, 2.767], [2.268, 14.246, 1.58], [1.879, 5.841, 13.994], [0.052, 1.995, 13.879], [5.01, 10.297, 2.642], [12.684, 5.943, 13.56], [10.542, 2.261, 14.024]]}}, "run_times": ["melt and quench on a learned NEP in LAMMPS, and an anneal on PET-MAD-S 1.6, 6 runs (98 to 102 atoms): 704 to 917 s each on 4 vCPUs (Intel Xeon).", "r²SCAN+rVV10 relaxation in VASP, 6 runs (98 to 102 atoms): 1,059 to 2,890 s each on 16 vCPUs (AMD EPYC, Intel Xeon).", "r²SCAN response to a field in VASP, with no result, 3 runs: 97 to 13,201 s each on 16 vCPUs (AMD EPYC).", "r²SCAN+rVV10 elastic constants in VASP, 6 runs (98 to 102 atoms): 970 to 1,666 s each on 16 vCPUs (AMD EPYC, Intel Xeon).", "HSE06 levels in VASP, 4 runs (98 to 102 atoms): 93 to 303 s each on 16 vCPUs (AMD EPYC, Intel Xeon).", "r²SCAN optical spectrum in VASP, 4 runs (98 to 102 atoms): 557 to 725 s each on 16 vCPUs (AMD EPYC, Intel Xeon).", "r²SCAN response to a field in VASP (102 atoms): 8,671 s on 16 vCPUs (AMD EPYC)."]}